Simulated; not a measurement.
{"formula": "VO2", "space_group": "P4_2/mnm", "property": "electric field gradients and quadrupole couplings", "method": {"name": "r²SCAN+U (U = 1 eV on V)", "program": "dft", "known_error": "In our tests on 74 crystals, none a known magnet or with a U, 83 quadrupole couplings lay typically 10% from the measured ones, but small ones can be far off, and in four salts with nearly degenerate d orbitals Fe's Mössbauer splittings were mostly 1.6 to 3 times too large."}, "notes": ["The gradients are for atoms at rest. Vzz is the tensor's principal value of largest size. A coupling is the size of eQVzz/h, for the isotope's tabulated quadrupole moment Q (Stone, IAEA, INDC(NDS)-0833, 2021).", "The gradients are those of the magnetic state, whose order, uneven filling of the orbitals or slight distortion can give a site a gradient or an asymmetry that the structure's symmetry forbids. Where it makes a site's atoms differ, the largest is given. An NQR line leaves out the hyperfine field of that order, which would split it.", "The remaining notes are on the crystal's structure and ground state.", "A measured crystal that otherwise matches it is reported with a distortion to a lower symmetry, which the calculated one lacks.", "r²SCAN+U can choose the wrong magnetic order, or give one to a crystal that really has none.", "A U can give moments to a compound with one d electron that really has none, as it does the metal SrVO₃, and VO₂, whose ions really pair."], "caution": "The crystal's structure or ground state is in some doubt; see the notes after the results.", "values": {"sites": {"V": {"Vzz_1e21_V_per_m2": 4.3, "asymmetry": 0.28, "Vzz_axis": "at right angles to c (towards a neighbouring O)", "isotope": "51V", "quadrupole_coupling_size_MHz": 5.4, "highest_NQR_line_MHz": 1.15}, "O": {"Vzz_1e21_V_per_m2": -2.57, "asymmetry": 0.3, "isotope": "17O", "quadrupole_coupling_size_MHz": 1.59, "highest_NQR_line_MHz": 0.47}}}, "structure": {"cell": {"a": 4.44, "c": 2.991}, "sites": [["V", "2a", 0, 0, 0], ["O", "4f", 0.2982, 0.2982, 0]], "relaxed_in": "r²SCAN+U (U = 1 eV on V)", "starting_structure": "a calculated one from the Materials Project"}, "ground_state": {"method": "r²SCAN+U", "program": "dft", "energy_above_hull_meV_per_atom": 0, "magnetic_order": "ferromagnetic"}, "notes_on_the_results": {"notes": ["By Löwdin's projections, V's d orbitals hold 3.10 electrons, and dxy + dx²−y² − (dxz + dyz)/2 − dz² is +0.55, with z along the axis of Vzz. These counts move charge from anions to cations, so they compare only between sites with like neighbours, and to about 0.03 electron. A positive imbalance makes Vzz more positive, but uneven p orbitals, which aren't counted, often outweigh it.", "The remaining notes are on the crystal's structure and ground state.", "The electrons with a U may settle in several states, and this is the lowest that a search found in this cell."]}, "run_times": {"this_property": ["r²SCAN+U single point with electric field gradients (6 atoms, 1,024 k-points, spin-polarised): 9 s on 4 vCPUs (AMD EPYC).", "r²SCAN+U single point (6 atoms, 1,024 k-points, spin-polarised): 12 s on 4 vCPUs (AMD EPYC).", "Together these used 84 vCPU-seconds."]}}